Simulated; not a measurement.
{"formula": "CdSiP2", "space_group": "I-42d", "property": "band gap", "method": {"name": "HSE06, without phonons or spin–orbit coupling, but for the values that name the coupling", "program": "dft", "known_error": "In our tests on 150 semiconductors to which it gave 1 to 4 eV, HSE06 missed the measured gap by 0.3 eV on average, and was up to about 1 eV too narrow in ionic ones."}, "structure": {"cell": {"a": 5.696, "c": 10.476}, "sites": [["Cd", "4a", 0, 0, 0], ["Si", "4b", 0, 0, 0.5], ["P", "8d", 0.2963, 0.25, 0.125]], "relaxed_in": "r²SCAN", "starting_structure": "a calculated one from the Open Quantum Materials Database"}, "values": {"band_gap_eV": 2.0, "gap_type": "direct", "valence_top_at": "Γ", "conduction_bottom_at": "Γ", "least_direct_gap_eV": 2.0, "band_gap_with_spin_orbit_eV": 2.0}, "measured": ["Measured: band gap 2.2 eV (chalcopyrite, 298 K).", "Measured: band gap 2.21 eV (chalcopyrite).", "Measured: band gap 2.2 eV.", "Measured: smallest direct gap 2.71 eV (chalcopyrite, 90 K, thermoreflectance).", "Measured: smallest direct gap 2.71 eV (300 K, reflectance spectra).", "Measured: smallest direct gap 2.75 eV (chalcopyrite, 300 K, A, B, C transitions unresolved, electroreflectance)."], "ground_state": {"method": "r²SCAN", "program": "dft", "energy_above_hull_meV_per_atom": 0, "band_gap_eV": 1.6, "magnetic_order": "none"}, "notes_on_the_results": {"notes": ["Spin–orbit coupling doesn't change the gap in r²SCAN on this structure, and so is taken not to change HSE06's."]}, "run_times": {"this_property": ["HSE06 single point with band energies (8 atoms, 75 k-points, bands at 3 k-points): 20 s on 16 vCPUs (AMD EPYC).", "r²SCAN+SOC single point with band energies (8 atoms, 75 k-points, with a search for the band edges): 46 s on 16 vCPUs (Intel Xeon).", "Together these used 18 vCPU-minutes.", "Of these, the runs added for a study of the band edges with spin–orbit coupling used 12 vCPU-minutes."]}}